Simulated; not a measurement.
{"formula": "Pd3PtBi2", "space_group": "Immm", "property": "band gap", "method": {"name": "HSE06, without phonons or spin–orbit coupling", "program": "dft", "known_error": "In our tests HSE06 closed several narrow gaps, of up to 0.3 eV, and an optical one of 0.75 eV. A zero can also be false where the real crystal has a lower symmetry."}, "structure": {"cell": {"a": 4.057, "b": 4.123, "c": 13.796}, "sites": [["Pd", "2a", 0, 0, 0], ["Pd", "4j", 0.5, 0, 0.139], ["Pt", "2c", 0.5, 0.5, 0], ["Bi", "4j", 0.5, 0, 0.3443]], "relaxed_in": "r²SCAN", "starting_structure": "a calculated one from the Alexandria database"}, "values": {"band_gap_eV": 0.0, "band_gap_with_spin_orbit_eV": null}, "ground_state": {"method": "r²SCAN", "program": "dft", "energy_above_hull_meV_per_atom": 62, "band_gap_eV": 0.0, "band_gap_with_spin_orbit_eV": 0.0, "magnetic_order": "none"}, "notes_on_the_results": {"notes": ["HSE06 with spin–orbit coupling wasn't run, since so plain a metal would have no gap with it either."]}, "run_times": {"this_property": ["HSE06 single point with band energies (6 atoms, 147 k-points, bands at 11 k-points): 19 s on 16 vCPUs (AMD EPYC)."]}}